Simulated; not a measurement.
{"formula": "CaCO3", "space_group": "R-3c", "property": "refractive index and optical absorption", "method": {"name": "r²SCAN by independent particles, moved to HSE06's gap, without excitons, local fields, phonons or spin–orbit coupling", "program": "dft", "known_error": "In our tests on 54 crystals with direct gaps over 1.2 eV, it missed the refractive index measured below the gap by 3% on average, while Abbe numbers were about a quarter too high, and absorption near the edge was often only half the measured."}, "notes": ["Local fields, which are strong in a molecule or a molecular ion, would lower the index most along its bonds, and can halve the birefringence, though they hardly changed a carbonate's.", "The onsets share the error of HSE06's gap. In our tests on 19 crystals other than halides to which it gave over 6 eV, HSE06 missed the measured gap, mostly an edge of absorption, by 0.65 eV on average, and was usually too narrow.", "Coordinates of k are in the reciprocal axes of the conventional cell.", "The remaining notes are on the crystal's structure and ground state.", "The gap in r²SCAN is typically 20 to 30% too narrow, by our tests."], "values": {"refractive_index_at_long_wavelengths": 1.61, "electronic_permittivity": 2.6, "refractive_index_at_589_nm": 1.63, "refractive_index_at_589_nm_by_polarisation": {"across c": 1.68, "along c": 1.51}, "birefringence_at_long_wavelengths": 0.167, "birefringence_at_589_nm": 0.175, "abbe_number": 67, "onset_of_direct_absorption_at_1_per_μm_eV": 7.6, "onset_above_band_gap_eV": 0.47, "onset_of_direct_absorption_at_10_per_μm_eV": 7.66, "direct_absorption_at_589_nm_per_μm": 0, "efficiency_of_an_ideal_solar_cell_0.5_μm_thick_by_direct_absorption_percent": 0.0}, "measured": ["The measured electronic permittivity is 2.17, along c, by far-infrared reflectance (quoted by Janovec et al., 2025).", "The measured electronic permittivity is 2.63, in the basal plane, by far-infrared reflectance (quoted by Janovec et al., 2025).", "The measured refractive index is 1.486, for light of 589 nm polarised along c, on a single crystal (quoted by Winchell and Meek, 1947).", "The measured refractive index is 1.658, for light of 589 nm polarised in the basal plane, on a single crystal (quoted by Winchell and Meek, 1947).", "The exciton's binding lowers it too, and only some calculations include that. It can lie above a calculated one where the gap is indirect or forbidden, or where it is read from a Tauc plot, which depends on the kind of transition that is assumed.", "An index that is measured with visible or near-infrared light lies above its long-wavelength limit, and the more so the nearer the light is to the gap.", "Measured: electronic permittivity 2.182 (calcite, along c, extrapolated from visible refractive index, refractive index dispersion).", "Measured: electronic permittivity 2.683 (calcite, in the basal plane, extrapolated from visible refractive index, refractive index dispersion).", "Measured: refractive index 1.63 (powder, filler pigment).", "Measured: refractive index 1.68 (calcite, at 431 nm, in the basal plane).", "Measured: refractive index 1.4849 (calcite, single crystal, at 643 nm, along c, relative to air).", "Measured: refractive index 1.59 (293 K).", "Measured: refractive index 1.682 (calcite, single crystal, at 400 nm, in the basal plane, 293 K, relative to air).", "Measured: refractive index 1.49 (calcite, along c, visible light).", "Measured: refractive index 1.63 (average, white pigment).", "Measured: refractive index 1.66 (calcite, in the basal plane, visible light).", "Measured: refractive index 1.4774 (calcite, single crystal, at 1497 nm, along c, 293 K).", "Measured: size of the birefringence 0.172 (chalk pigment).", "Measured: size of the birefringence 0.17 (calcite, visible).", "Measured: size of the birefringence 0.17 (calcite, single crystal, visible light)."], "structure": {"cell": {"a": 5.003, "c": 16.966}, "sites": [["Ca", "6b", 0, 0, 0], ["C", "6a", 0, 0, 0.25], ["O", "18e", 0.2571, 0, 0.25]], "relaxed_in": "r²SCAN", "starting_structure": "a calculated one from the Materials Project"}, "ground_state": {"method": "r²SCAN", "program": "dft", "energy_above_hull_meV_per_atom": 0, "magnetic_order": "none"}, "notes_on_the_results": {"notes": ["Every transition is moved up by 1.41 eV, which makes the least direct gap 7.32 eV, as in HSE06. The band gap in HSE06 is 7.13 eV, and without phonons nothing is absorbed between the two.", "The transition across r²SCAN's least direct gap, at the zone-boundary point k = (0, 0.5, 1), is forbidden or nearly so: its Kane energy 2|p|²/m is under 0.01 eV. The first transition at that point whose mean Kane energy is 1 eV or more lies 1.36 eV higher.", "The polarisations' onsets lie close together: their spread, from where one reaches 1 per μm to where all do, is 0.07 eV.", "Up to 14 eV, the mean ε₂, smoothed, has 6 peaks, of which the lowest in energy and the most prominent are 0.41 at 7.7 eV, 5.8 at 9.3 eV, 3.3 at 10.5 eV and 2.7 at 11.5 eV.", "The remaining notes are on the crystal's structure and ground state.", "The crystal's relaxation began in space group P2_1/c with 20 atoms in the primitive cell, and ended within 0.03 Å of the higher symmetry of space group R-3c."]}, "run_times": {"this_property": ["HSE06 single point with band energies (10 atoms, 50 k-points, bands at 5 k-points): 10 s on 16 vCPUs (AMD EPYC).", "r²SCAN single point with independent-particle optics, 2 runs (10 atoms, 196 k-points): 6 s (1 k-point for the optics, 30 empty bands) and 1.8 min (40 empty bands) on 4 vCPUs (AMD EPYC).", "Together these used 10 vCPU-minutes."]}}